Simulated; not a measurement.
{"formula": "CaInAlS4", "space_group": "Cmcm", "property": "dielectric response", "method": {"name": "r²SCAN perturbation theory, at 0 K", "program": "dft", "known_error": "In our tests against measurements, in r²SCAN, electronic permittivities of main-group and closed-shell compounds were typically 4% too high (65 crystals), and static ones under 20 were 4% off (85, mostly measured at room temperature)."}, "notes": ["The indices and the reflectance, at normal incidence, hold well below the gap and above the vibrations, and the polarisability is by Clausius and Mossotti's relation. A single permittivity is a mean over directions, and the single index and the reflectance follow from the mean electronic permittivity. The principal indices are listed lowest first, and the birefringence is their spread.", "Tensors have x along a and y in the plane of a and b, and a Born tensor is that of the atom at its site's listed position, with a row for each direction of the field. An element's sites are numbered in the structure's order.", "The listed frequencies are harmonic, at Γ and transverse, with each degenerate set given once. Stability away from Γ wasn't calculated.", "The remaining notes are on the crystal's structure and ground state.", "The gap in r²SCAN is typically 20 to 30% too narrow, by our tests."], "caution": "Some of these results are doubtful; see the notes after them.", "values": {"static_permittivity": 9.86, "electronic_permittivity": 4.68, "ionic_permittivity": 5.18, "refractive_index": 2.16, "principal_refractive_indices": [2.084, 2.181, 2.222], "birefringence": 0.138, "reflectance_below_the_gap": 0.135, "electronic_polarisability_Å3_per_formula_unit": 22.3, "static_permittivity_tensor": [[12.9, 0, 0], [0, 8.29, 0], [0, 0, 8.34]], "electronic_permittivity_tensor": [[4.34, 0, 0], [0, 4.76, 0], [0, 0, 4.94]], "born_charges_e": [{"site": "Ca", "mean": 2.64, "tensor": [[2.97, 0, 0], [0, 2.8, -0.23], [0, 0.12, 2.14]]}, {"site": "In", "mean": 2.75, "tensor": [[2.29, 0, 0], [0, 2.83, 0], [0, 0, 3.14]]}, {"site": "Al", "mean": 2.5, "tensor": [[1.89, 0, 0], [0, 2.65, 0], [0, 0, 2.96]]}, {"site": "S1", "mean": -1.95, "tensor": [[-0.91, 0, 0], [0, -2.27, -0.12], [0, -0.16, -2.68]]}, {"site": "S2", "mean": -1.99, "tensor": [[-2.66, 0.01, 0], [0.09, -1.87, 0], [0, 0, -1.44]]}], "infrared_active_frequencies_cm-1": [67, 84, 119, 132, 152, 198, 217, 233, 234, 241, 260, 309, 313, 326, 364, 392, 426, 467], "permittivity_that_each_adds": [1.9, 0.06, 0.12, 0.0, 0.0, 0.54, 0.49, 0.13, 0.35, 0.04, 0.22, 0.2, 0.0, 0.32, 0.0, 0.27, 0.34, 0.19], "other_optical_frequencies_cm-1": [40, 46, 62, 86, 109, 123, 140, 160, 163, 180, 187, 234, 245, 264, 285, 305, 327, 367, 387, 434, 459], "highest_polar_longitudinal_frequency_cm-1": 502}, "structure": {"cell": {"a": 7.555, "b": 11.586, "c": 7.733}, "sites": [["Ca", "4a", 0, 0, 0], ["In", "4c", 0, 0.3543, 0.25], ["Al", "4c", 0, 0.6413, 0.25], ["S", "8f", 0, 0.242, 0.5186], ["S", "8g", 0.2287, 0.5123, 0.25]], "relaxed_in": "r²SCAN", "starting_structure": "a calculated one from the Alexandria database"}, "ground_state": {"method": "r²SCAN", "program": "dft", "energy_above_hull_meV_per_atom": 35, "magnetic_order": "none"}, "notes_on_the_results": {"notes": ["The k-mesh may be coarse for the vibrations. It wasn't refined further, since a small error in their forces would change the static permittivity by under 4%.", "Of the 5.18 that the ions add to the mean permittivity, 1.90 comes from the vibration at 67 cm⁻¹ (kinetic energy 70% S and 26% In), 0.54 from that at 198 cm⁻¹ (73% Ca and 21% S) and 0.49 from that at 217 cm⁻¹ (50% Ca and 34% S). The polar vibrations' mean frequency, weighted by what each adds and taken over inverse squares, is 103 cm⁻¹.", "The lowest optical vibration's kinetic energy is 62% In and 28% S, and the highest one's 62% Al and 37% S.", "The structure's symmetry forbids piezoelectricity."]}, "run_times": {"this_property": ["r²SCAN DFPT Γ-point phonons, permittivity and Born charges with their ground state (14 atoms, 48 k-points, further k-points of its own for the field's response): 45 s on 16 vCPUs (AMD EPYC)."]}}